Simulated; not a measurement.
{"formula": "CrRuF6", "space_group": "R-3", "property": "Bader charges", "method": {"name": "r²SCAN+U (U = 1 eV on Cr), with Bader's analysis of the density", "program": "our DFT code", "known_error": "In our tests on over 100 crystals, our DFT code's and VASP's mean charges of an element differed by 0.01 e in the median, and by about 0.3 e at most, in perchlorates, where our DFT code's match a calculation with all the electrons."}, "notes": ["A Bader charge is not an oxidation state: in a salt it's usually smaller, and in an alloy it also counts how the atoms share the space.", "Our own script averages the atoms' charges, and gives any maximum of the density on a bond between two like atoms of a non-metal or metalloid to those atoms.", "The remaining notes are on the crystal's structure and ground state.", "r²SCAN+U can choose the wrong magnetic order, or give one to a crystal that really has none."], "caution": "The crystal's structure or ground state is in some doubt; see the notes after the results.", "structure": {"cell": {"a": 4.944, "c": 13.525}, "sites": [["Cr", "3a", 0, 0, 0], ["Ru", "3b", 0, 0, 0.5], ["F", "18f", -0.0251, 0.3148, 0.4144]], "relaxed_in": "r²SCAN+U (U = 1 eV on Cr)", "starting_structure": "a calculated one from the Open Quantum Materials Database"}, "values": {"mean_charges_e": {"Cr": 2.07, "Ru": 1.89, "F": -0.66}, "mean_basin_volumes_Å3": {"Cr": 7.5, "Ru": 11.9, "F": 12.7}}, "ground_state": {"method": "r²SCAN+U", "program": "our DFT code", "energy_above_hull_meV_per_atom": 12, "magnetic_order": "ferrimagnetic"}, "notes_on_the_results": {"notes": ["The remaining notes are on the crystal's structure and ground state.", "The crystal has moments on Ru, which has no U, and in our tests on such compounds the gap in r²SCAN+U was typically a third of HSE06's.", "The ground state leaves out spin–orbit coupling, which is strong on Ru, and can change or remove the moments, and with them the order and any gap."]}, "run_times": {"this_property": ["Our DFT code, r²SCAN+U single point with Bader charges (8 atoms, 432 k-points, spin-polarised): 31 s on 4 vCPUs (AMD EPYC)."]}}